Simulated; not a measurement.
{"formula": "Na3TiP3O9N", "space_group": "P1", "property": "orbital make-up of the electronic states", "method": {"name": "r²SCAN+U (U = 1.4 eV on Ti), with Löwdin's projections of the states", "program": "our DFT code", "known_error": "In our tests on eleven compounds of Cr to Ni, VASP's U, which acts on other orbitals than our DFT code's, gave the d states 1 to 9 points more of the valence edge, in one made the lowest empty state another band's, and moved the d states' centre up by up to 0.4 eV and the anion's p down by up to 0.6 in the five where those were compared, while another choice of orbitals often changes a share by 10 to 60% of itself."}, "notes": ["Our DFT code projects the states on free atoms' orbitals, made orthogonal by Löwdin's method, and our own script averages over energy, so counts and shares are approximate.", "A shell's centre is the mean energy of the middle 80% of its filled states, over all its element's atoms, and its marks are the means around their 10% and 90% points. Its count includes its share of the bonds, so a formally empty shell has one too.", "Energies are from the valence-band top, and states are counted down to −12 eV. A shell may have gaps between its marks, so its centre is a mean and needn't be a level. Weight in a distant band can pull a mark far out, and the centre too.", "The U lowers the filled states of the shell that it acts on and raises the empty ones, so these figures depend on its size.", "The shares of the highest filled and the lowest empty state are means over any states that are degenerate with them. Those within 0.3 eV can differ, since a flatter band nearby can outweigh that state.", "The rest of the states lies in shells that aren't named, such as most elements' outer s, or in no orbital, as between the atoms. Most metals' empty p shells aren't projected on, so their neighbours' counts and shares take in part of that weight.", "The remaining notes are on the crystal's structure and ground state.", "r²SCAN+U can choose the wrong magnetic order, or give one to a crystal that really has none.", "A U can give moments to a compound with one d electron that really has none, as it does the metal SrVO₃, and VO₂, whose ions really pair.", "With a U, an order of the d orbitals can distort a crystal far more than it really does."], "caution": "Some of these results are doubtful; see the notes after them.", "structure": {"cell": {"a": 9.471, "b": 9.537, "c": 9.575, "alpha": 89.87, "beta": 89.8, "gamma": 89.92}, "sites": [["Na", "1a", 0, 0, 0], ["Na", "1a", 0.0124, 0.4884, 0.4974], ["Na", "1a", 0.108, 0.6011, 0.1005], ["Na", "1a", 0.2058, 0.8002, 0.7988], ["Na", "1a", 0.3053, 0.2982, 0.1848], ["Na", "1a", 0.4023, 0.1006, 0.8837], ["Na", "1a", 0.4975, 0.9873, 0.4884], ["Na", "1a", 0.5097, 0.5021, 0.9897], ["Na", "1a", 0.6087, 0.3842, 0.3879], ["Na", "1a", 0.7059, 0.1874, 0.6834], ["Na", "1a", 0.8041, 0.6882, 0.3003], ["Na", "1a", 0.898, 0.8865, 0.5984], ["Ti", "1a", 0.0856, 0.0748, 0.4161], ["Ti", "1a", 0.424, 0.5747, 0.5721], ["Ti", "1a", 0.5865, 0.9143, 0.072], ["Ti", "1a", 0.9229, 0.4139, 0.9138], ["P", "1a", 0.092, 0.157, 0.7427], ["P", "1a", 0.1675, 0.747, 0.4027], ["P", "1a", 0.2516, 0.4051, 0.824], ["P", "1a", 0.2568, 0.9062, 0.1576], ["P", "1a", 0.3402, 0.2455, 0.5798], ["P", "1a", 0.4161, 0.6584, 0.2451], ["P", "1a", 0.5899, 0.8272, 0.744], ["P", "1a", 0.6704, 0.2418, 0.0821], ["P", "1a", 0.7536, 0.5792, 0.6577], ["P", "1a", 0.7553, 0.078, 0.3271], ["P", "1a", 0.8383, 0.741, 0.9024], ["P", "1a", 0.9178, 0.3253, 0.2415], ["O", "1a", 0.0005, 0.3663, 0.1113], ["O", "1a", 0.0098, 0.1147, 0.6123], ["O", "1a", 0.0229, 0.2615, 0.3467], ["O", "1a", 0.0482, 0.6865, 0.3191], ["O", "1a", 0.1175, 0.4823, 0.8701], ["O", "1a", 0.1284, 0.8808, 0.4826], ["O", "1a", 0.1543, 0.0136, 0.2183], ["O", "1a", 0.1789, 0.0405, 0.8051], ["O", "1a", 0.1914, 0.8235, 0.041], ["O", "1a", 0.2261, 0.6406, 0.5065], ["O", "1a", 0.2821, 0.1375, 0.4767], ["O", "1a", 0.3237, 0.3271, 0.9401], ["O", "1a", 0.332, 0.5411, 0.1819], ["O", "1a", 0.3507, 0.5152, 0.7588], ["O", "1a", 0.3757, 0.3778, 0.4981], ["O", "1a", 0.3922, 0.9833, 0.1146], ["O", "1a", 0.4595, 0.1849, 0.664], ["O", "1a", 0.4828, 0.7694, 0.6392], ["O", "1a", 0.4943, 0.6169, 0.3792], ["O", "1a", 0.5096, 0.8658, 0.8765], ["O", "1a", 0.5241, 0.7172, 0.1418], ["O", "1a", 0.5524, 0.3089, 0.1634], ["O", "1a", 0.6207, 0.5005, 0.6138], ["O", "1a", 0.6275, 0.1123, 0.9996], ["O", "1a", 0.6507, 0.9718, 0.2669], ["O", "1a", 0.6749, 0.9443, 0.6802], ["O", "1a", 0.6887, 0.1617, 0.443], ["O", "1a", 0.7353, 0.3474, 0.9781], ["O", "1a", 0.7738, 0.8465, 0.0063], ["O", "1a", 0.8213, 0.6626, 0.5419], ["O", "1a", 0.8352, 0.4422, 0.3081], ["O", "1a", 0.8565, 0.4712, 0.7186], ["O", "1a", 0.8809, 0.6112, 0.9856], ["O", "1a", 0.8886, 0.999, 0.3673], ["O", "1a", 0.9567, 0.8071, 0.8211], ["O", "1a", 0.9883, 0.2171, 0.8496], ["N", "1a", 0.2041, 0.2917, 0.6933], ["N", "1a", 0.3035, 0.7932, 0.291], ["N", "1a", 0.7044, 0.6922, 0.7906], ["N", "1a", 0.8036, 0.1924, 0.1939]], "relaxed_in": "r²SCAN+U (U = 1.4 eV on Ti)", "starting_structure": "a measured one from the Crystallography Open Database"}, "values": {"filled_shells": {"Ti 3d": {"electrons_per_atom": 2.1, "centre_eV": -3.49, "lower_mark_eV": -8.3, "upper_mark_eV": 0.0}, "P 3p": {"electrons_per_atom": 1.2, "centre_eV": -7.64, "lower_mark_eV": -10.3, "upper_mark_eV": -5.0}, "O 2p": {"electrons_per_atom": 5.1, "centre_eV": -5.11, "lower_mark_eV": -8.2, "upper_mark_eV": -3.1}, "N 2p": {"electrons_per_atom": 4.4, "centre_eV": -6.59, "lower_mark_eV": -11.1, "upper_mark_eV": -2.6}}, "shares_within_0.3_eV_of_the_valence_band_top_percent": {"Ti 3d": 82, "O 2p": 14, "P 3p": 1, "the rest": 2}, "shares_within_0.3_eV_of_the_conduction_band_bottom_percent": {"Ti 3d": 88, "O 2p": 8, "P 3p": 1, "the rest": 3}, "shares_of_the_highest_filled_state_percent": {"Ti 3d": 82, "O 2p": 15, "P 3p": 1, "the rest": 2}, "shares_of_the_lowest_empty_state_percent": {"Ti 3d": 89, "O 2p": 5, "P 3p": 2, "the rest": 4}, "other_spins_edge_below_the_valence_band_top_eV": 2.47, "other_spins_edge_above_the_conduction_band_bottom_eV": 0.63, "top_and_bottom_have_opposite_spins": false}, "ground_state": {"method": "r²SCAN+U", "program": "our DFT code", "energy_above_hull_meV_per_atom": 0, "magnetic_order": "ferromagnetic", "kind_of_order_is_decided_in_this_method": false}, "notes_on_the_results": {"notes": ["What a shell has below the lowest energy that is counted, as in the 2s bands of N, O and F, is left out, so its count can be short. That limit may run through a band here, so the marks and centres of P 3p and N 2p may depend on it.", "The remaining notes are on the crystal's structure and ground state.", "The crystal's relaxation began in space group P2_13 with 68 atoms in the primitive cell, and didn't keep that symmetry.", "The magnetic order is undecided, since the lowest states are too close to rank with confidence.", "The gap depends on the order: in r²SCAN+U and on the same k-points, another state, with opposed spins and no net moment, has a gap that is 0.05 eV wider.", "The electrons with a U may settle in several states, and this is the lowest that a search found in this cell."]}, "run_times": {"this_property": ["Our DFT code, r²SCAN+U single point with density of states (68 atoms, 3×3×3 k-mesh, 6×6×6 k-mesh for the density of states, spin-polarised): 27 min on 16 vCPUs (AMD EPYC)."]}}